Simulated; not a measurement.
{"material": "Lu on β-Ga₂O₃(010)", "family": "contacts to zinc oxide and gallium oxide", "design": {"semiconductor": "beta-Ga2O3", "face": "(010)", "contact": "Lu"}, "name": "Lu on β-Ga₂O₃(010)", "semiconductor": "beta-Ga2O3", "semiconductor_face": "(010)", "contact": "Lu", "contact_structure": "hcp", "contact_space_group": "P6_3/mmc", "spin": "none, so any magnetic order is left out", "terminating_element": null, "segregated_element": null, "method": "Periodic cells of alternating semiconductor and contact, each with two interfaces and its own orientation of the contact, which takes the strain. The learned potential PET-MAD chose each cell's endings and arrangement. The DFT code then relaxed all but the semiconductor's middle in r²SCAN (PAW, 480 eV). That build's own runs of the bulk crystals set its energies and levels against tables of the crystals' lattices, energies of formation and HSE06 band edges. Those tables and the comparison with measurements were made beforehand, with older builds of the DFT code. A barrier joins r²SCAN's Fermi level to the bulk's HSE06 band edges through the electrostatic potential in that middle. It and the interface energy are means of the cell's two interfaces. The interface energy is against the bulk semiconductor and the strained contact, whose strain energy is the learned potential's, at the chemical potentials given, which are in the middle of any range that is left free, and against the pure element for any added atoms. That with no reservoir has each cell at the potentials that favour it least, of those that the two crystals allow. A relaxation has settled once its forces are under 0.12 eV/Å and the next step promises under 0.03 eV, or once they are under 0.35 eV/Å and two steps have gained under 0.03 eV.", "check_against_measurements": {"summary": "This method failed its comparison with measurements on such contacts. Against published electron barriers of 28 contacts on ZnO and β-Ga₂O₃, it was 0.57 eV off (root mean square), and 0.28 eV too low on average. The difference between two contacts was 0.75 eV off, which is worse than the 0.25 eV of predicting none, as it makes barriers vary with the metal far more than measured ones do. Compounds and interface energies are unchecked. That comparison came before the search was made to favour stoichiometric faces, and a rerun of most of its cases was still worse than predicting none. The calculated gaps of ZnO and β-Ga₂O₃ are only 2.50 and 4.19 eV, against a measured 3.35 (as quoted in Allen's thesis, University of Canterbury, 2008) and 4.88 (as quoted by Mock et al., Physical Review B 96, 245205, 2017), so hole barriers are probably too low. So these values are this method's, and aren't known to be a real contact's.", "properties": {}}, "notes": ["the 4f electrons of Lu are held in the core, as for a trivalent atom", "every interface is clean and at 0 K; the search lets the outer 3 to 4 Å of each crystal mix, which for a reactive metal can take up most or all of the contact, as that may be only 11 Å thick", "the search is short and can miss the lowest arrangement, and the barriers have no image lowering or band bending", "the k-mesh is shifted to leave out the zone's centre, so states at a band's very edge aren't sampled; a negative barrier means that the Fermi level lies in the band, and its size is rough", "in choosing the cells, any more or less O than a stoichiometric face has was priced at whichever end of the semiconductor's range of chemical potentials favours it least"], "caution": "Some of these results are doubtful; see the notes after them.", "electron_barrier_eV": 0.3, "hole_barrier_eV": 3.88, "hse06_band_gap_eV": 4.19, "interface_energy_J_per_m2": -5.73, "interface_energy_with_no_reservoir_J_per_m2": -5.22, "values_are": "means over the cells", "cells_without_a_result": 0, "barrier_standard_error_eV": 0.44, "barrier_standard_error_is": "from the difference between a cell's two interfaces", "chemical_potentials_against_the_elements_eV": {"Ga": -2.61, "O": -1.74, "Lu": 0.0}, "cells": [{"contact_face": "(0001)", "contact_strains_percent": [-3.3, -4.7], "area_angstrom2": 69.1, "formula": "Ga59Lu35O91", "electron_barrier_eV": 0.3, "hole_barrier_eV": 3.88, "interface_energy_J_per_m2": -5.73, "rough_electron_barriers_at_the_semiconductors_upper_and_lower_faces_from_the_field_in_its_middle_eV": [0.75, -0.14], "k_mesh": [6, 2, 1], "largest_force_eV_per_angstrom": 0.136, "relaxation_settled": true, "thickest_mixed_layer_angstrom": 6.9, "contact_atoms": 35, "contact_atoms_over_3.6_angstrom_from_the_semiconductors": 4, "structure_from_the_learned_potential": {"lattice_angstrom": [[5.808, 0.0, 0.0], [2.884, 11.902, 0.0], [0.527, -3.38, 37.714]], "species": ["O", "Lu", "Lu", "Lu", "Lu", "Lu", "Ga", "Lu", "O", "Lu", "Lu", "Ga", "Ga", "Lu", "O", "Lu", "O", "O", "Ga", "Lu", "O", "O", "Lu", "O", "Lu", "Lu", "O", "O", "O", "Ga", "Ga", "O", "Ga", "O", "Ga", "O", "Ga", "O", "O", "O", "Ga", "O", "O", "Ga", "Ga", "Ga", "Ga", "Ga", "Ga", "O", "O", "O", "O", "O", "O", "Ga", "Ga", "Ga", "Ga", "O", "O", "O", "O", "O", "O", "Ga", "Ga", "Ga", "Ga", "O", "O", "O", "O", "O", "O", "Ga", "Ga", "Ga", "Ga", "O", "O", "O", "O", "O", "O", "Ga", "Ga", "Ga", "Ga", "O", "O", "O", "O", "O", "O", "Ga", "Ga", "Ga", "Ga", "O", "O", "O", "O", "O", "O", "Ga", "Ga", "Ga", "Ga", "O", "O", "O", "O", "O", "O", "Ga", "Ga", "Ga", "Ga", "O", "O", "O", "O", "O", "O", "Ga", "Ga", "Ga", "Ga", "O", "O", "O", "O", "O", "O", "Ga", "Ga", "O", "O", "O", "O", "O", "O", "Ga", "Ga", "Ga", "Ga", "O", "Ga", "O", "Ga", "Lu", "O", "Lu", "O", "Lu", "O", "Lu", "Lu", "O", "O", "Lu", "O", "O", "Lu", "Ga", "Ga", "Lu", "Ga", "O", "Lu", "O", "Lu", "Lu", "O", "Lu", "Lu", "Lu", "Lu", "Lu", "Lu", "Lu", "Lu", "Lu", "Lu"], "cartesian_positions_angstrom": [[0.871, 2.866, -17.782], [7.038, 7.714, -17.113], [6.638, 4.408, -16.29], [6.466, 11.483, -16.266], [0.666, 0.963, -15.974], [4.021, 9.254, -15.937], [4.052, 2.673, -15.367], [3.715, 5.754, -14.859], [4.707, 11.236, -15.086], [7.214, 8.644, -13.758], [1.63, 3.008, -13.517], [4.155, 8.13, -13.182], [6.496, 5.695, -13.361], [4.783, 10.91, -12.977], [6.939, 10.703, -12.907], [4.553, 1.018, -12.767], [2.453, 1.198, -12.697], [6.049, 2.428, -11.927], [5.892, 7.538, -11.442], [2.848, 6.22, -11.306], [3.886, 11.245, -10.925], [3.564, 4.185, -10.742], [5.616, 4.136, -10.73], [4.026, 0.406, -10.678], [1.734, 1.32, -10.654], [7.541, 10.17, -10.746], [5.995, 2.192, -9.241], [2.718, 6.048, -9.172], [6.063, 9.972, -9.214], [4.434, 1.209, -9.053], [4.377, 10.536, -9.089], [2.829, 2.183, -9.006], [5.748, 7.112, -8.991], [2.808, 9.679, -8.988], [2.995, 4.169, -8.859], [4.355, 11.862, -7.756], [5.81, 4.999, -7.721], [4.524, 7.863, -7.672], [4.384, 0.074, -7.638], [7.045, 7.961, -7.63], [2.87, 7.093, -7.637], [4.243, 3.976, -7.508], [1.587, 3.911, -7.549], [7.255, 9.973, -7.598], [1.401, 1.928, -7.546], [4.302, 10.873, -6.117], [4.349, 1.069, -6.066], [2.977, 4.108, -5.995], [5.696, 7.81, -6.054], [2.706, 9.953, -6.112], [5.974, 1.93, -6.104], [5.878, 9.852, -6.144], [2.763, 2.05, -6.092], [2.86, 6.029, -6.115], [5.848, 5.893, -6.08], [5.802, 4.873, -4.557], [2.89, 7.029, -4.557], [7.328, 10.013, -4.557], [1.364, 1.888, -4.557], [4.192, 3.996, -4.557], [4.5, 7.906, -4.557], [1.58, 3.888, -4.557], [7.111, 8.013, -4.557], [4.309, 0.045, -4.557], [4.382, 11.857, -4.557], [4.339, 10.824, -3.038], [4.352, 1.078, -3.038], [2.982, 4.062, -3.038], [5.709, 7.839, -3.038], [2.729, 9.947, -3.038], [5.962, 1.955, -3.038], [5.926, 9.839, -3.038], [2.766, 2.062, -3.038], [2.847, 5.996, -3.038], [5.844, 5.906, -3.038], [5.802, 4.873, -1.519], [2.89, 7.029, -1.519], [7.328, 10.013, -1.519], [1.364, 1.888, -1.519], [4.192, 3.996, -1.519], [4.5, 7.906, -1.519], [1.58, 3.888, -1.519], [7.111, 8.013, -1.519], [4.309, 0.045, -1.519], [4.382, 11.857, -1.519], [4.339, 10.824, 0.0], [4.352, 1.078, 0.0], [2.982, 4.062, 0.0], [5.709, 7.839, 0.0], [2.729, 9.947, 0.0], [5.962, 1.955, 0.0], [5.926, 9.839, 0.0], [2.766, 2.062, 0.0], [2.847, 5.996, 0.0], [5.844, 5.906, 0.0], [5.802, 4.873, 1.519], [2.89, 7.029, 1.519], [7.328, 10.013, 1.519], [1.364, 1.888, 1.519], [4.192, 3.996, 1.519], [4.5, 7.906, 1.519], [1.58, 3.888, 1.519], [7.111, 8.013, 1.519], [4.309, 0.045, 1.519], [4.382, 11.857, 1.519], [4.339, 10.824, 3.038], [4.352, 1.078, 3.038], [2.982, 4.062, 3.038], [5.709, 7.839, 3.038], [2.729, 9.947, 3.038], [5.962, 1.955, 3.038], [5.926, 9.839, 3.038], [2.766, 2.062, 3.038], [2.847, 5.996, 3.038], [5.844, 5.906, 3.038], [5.802, 4.873, 4.557], [2.89, 7.029, 4.557], [7.328, 10.013, 4.557], [1.364, 1.888, 4.557], [4.192, 3.996, 4.557], [4.5, 7.906, 4.557], [1.58, 3.888, 4.557], [7.111, 8.013, 4.557], [4.309, 0.045, 4.557], [4.382, 11.857, 4.557], [4.344, 10.875, 6.146], [4.395, 1.054, 6.086], [2.998, 4.109, 6.018], [5.668, 7.795, 6.051], [2.748, 9.976, 6.055], [6.001, 1.917, 6.128], [5.885, 9.841, 6.106], [2.823, 2.059, 6.07], [2.832, 6.004, 6.09], [5.837, 5.878, 6.106], [7.348, 10.02, 7.462], [1.555, 1.868, 7.5], [1.578, 3.81, 7.556], [4.396, 7.878, 7.589], [4.033, 0.025, 7.578], [7.053, 8.089, 7.594], [4.262, 3.976, 7.569], [4.166, 11.885, 7.723], [2.793, 6.869, 7.776], [5.856, 5.025, 7.805], [3.0, 4.415, 8.865], [5.638, 7.478, 8.944], [8.17, 10.119, 9.123], [4.175, 0.938, 9.238], [2.441, 1.803, 9.277], [3.582, 11.604, 9.52], [1.61, 6.001, 10.547], [2.733, 7.648, 10.926], [7.745, 9.635, 11.101], [6.648, 11.71, 11.131], [2.069, 2.82, 11.142], [5.816, 3.106, 11.485], [4.646, 7.576, 11.794], [5.24, 1.054, 12.03], [5.921, 9.17, 12.082], [2.814, 4.78, 12.235], [5.039, 11.15, 12.323], [6.03, 6.007, 12.319], [1.652, 1.333, 12.708], [4.844, 4.296, 12.913], [7.945, 11.014, 14.185], [3.215, 8.72, 13.993], [1.88, 5.884, 13.922], [6.218, 8.915, 14.137], [6.59, 4.062, 14.41], [2.008, 2.214, 14.62], [3.736, 5.182, 15.112], [4.577, 7.141, 15.849], [4.588, 10.692, 15.856], [2.412, 0.765, 16.119], [4.535, 0.714, 16.487], [5.354, 3.894, 16.176], [7.57, 8.945, 16.602], [5.17, 9.689, 18.814], [3.021, 7.392, 19.079], [5.835, 6.229, 18.67], [1.758, 1.407, 18.136], [8.008, 11.146, 19.387], [2.605, 4.809, 17.306], [4.644, 2.932, 19.401]]}, "structure_relaxed_in_r2scan": {"lattice_angstrom": [[5.808, 0.0, 0.0], [2.884, 11.902, 0.0], [0.496, -3.464, 37.812]], "species": ["O", "Lu", "Lu", "Lu", "Lu", "Lu", "Ga", "Lu", "O", "Lu", "Lu", "Ga", "Ga", "Lu", "O", "Lu", "O", "O", "Ga", "Lu", "O", "O", "Lu", "O", "Lu", "Lu", "O", "O", "O", "Ga", "Ga", "O", "Ga", "O", "Ga", "O", "Ga", "O", "O", "O", "Ga", "O", "O", "Ga", "Ga", "Ga", "Ga", "Ga", "Ga", "O", "O", "O", "O", "O", "O", "Ga", "Ga", "Ga", "Ga", "O", "O", "O", "O", "O", "O", "Ga", "Ga", "Ga", "Ga", "O", "O", "O", "O", "O", "O", "Ga", "Ga", "Ga", "Ga", "O", "O", "O", "O", "O", "O", "Ga", "Ga", "Ga", "Ga", "O", "O", "O", "O", "O", "O", "Ga", "Ga", "Ga", "Ga", "O", "O", "O", "O", "O", "O", "Ga", "Ga", "Ga", "Ga", "O", "O", "O", "O", "O", "O", "Ga", "Ga", "Ga", "Ga", "O", "O", "O", "O", "O", "O", "Ga", "Ga", "Ga", "Ga", "O", "O", "O", "O", "O", "O", "Ga", "Ga", "O", "O", "O", "O", "O", "O", "Ga", "Ga", "Ga", "Ga", "O", "Ga", "O", "Ga", "Lu", "O", "Lu", "O", "Lu", "O", "Lu", "Lu", "O", "O", "Lu", "O", "O", "Lu", "Ga", "Ga", "Lu", "Ga", "O", "Lu", "O", "Lu", "Lu", "O", "Lu", "Lu", "Lu", "Lu", "Lu", "Lu", "Lu", "Lu", "Lu", "Lu"], "cartesian_positions_angstrom": [[0.833, 2.375, -17.596], [7.076, 7.523, -17.134], [7.431, 4.105, -16.662], [6.43, 11.565, -16.297], [0.587, 0.848, -15.959], [4.065, 9.234, -15.884], [3.918, 2.612, -15.444], [4.187, 5.671, -14.706], [4.742, 11.151, -15.111], [7.185, 8.73, -13.737], [1.453, 2.852, -13.59], [4.096, 8.214, -13.132], [6.827, 5.628, -13.33], [4.693, 10.972, -12.982], [6.819, 10.724, -12.84], [4.501, 0.978, -12.73], [2.436, 1.239, -12.664], [5.992, 2.386, -11.865], [5.898, 7.41, -11.531], [2.917, 6.258, -11.229], [3.877, 11.305, -10.877], [3.617, 4.233, -10.69], [5.637, 4.228, -10.902], [3.999, 0.395, -10.654], [1.721, 1.361, -10.648], [7.474, 10.166, -10.738], [6.027, 2.127, -9.178], [2.719, 6.047, -9.128], [6.027, 9.94, -9.189], [4.44, 1.206, -9.058], [4.345, 10.553, -9.12], [2.84, 2.184, -8.989], [5.734, 7.19, -9.043], [2.771, 9.702, -8.992], [3.043, 4.16, -8.861], [4.359, 11.855, -7.742], [5.837, 5.023, -7.743], [4.518, 7.854, -7.649], [4.374, 0.068, -7.628], [7.046, 7.966, -7.591], [2.863, 7.087, -7.619], [4.27, 3.995, -7.484], [1.608, 3.919, -7.537], [7.248, 9.976, -7.606], [1.382, 1.935, -7.559], [4.304, 10.875, -6.127], [4.348, 1.066, -6.075], [2.986, 4.1, -6.019], [5.693, 7.812, -6.072], [2.702, 9.966, -6.098], [5.973, 1.919, -6.084], [5.886, 9.856, -6.115], [2.762, 2.045, -6.067], [2.856, 6.028, -6.093], [5.858, 5.899, -6.067], [5.802, 4.873, -4.557], [2.89, 7.029, -4.557], [7.328, 10.013, -4.557], [1.364, 1.888, -4.557], [4.192, 3.996, -4.557], [4.5, 7.906, -4.557], [1.58, 3.888, -4.557], [7.111, 8.013, -4.557], [4.309, 0.045, -4.557], [4.382, 11.857, -4.557], [4.339, 10.824, -3.038], [4.352, 1.078, -3.038], [2.982, 4.062, -3.038], [5.709, 7.839, -3.038], [2.729, 9.947, -3.038], [5.962, 1.955, -3.038], [5.926, 9.839, -3.038], [2.766, 2.062, -3.038], [2.847, 5.996, -3.038], [5.844, 5.906, -3.038], [5.802, 4.873, -1.519], [2.89, 7.029, -1.519], [7.328, 10.013, -1.519], [1.364, 1.888, -1.519], [4.192, 3.996, -1.519], [4.5, 7.906, -1.519], [1.58, 3.888, -1.519], [7.111, 8.013, -1.519], [4.309, 0.045, -1.519], [4.382, 11.857, -1.519], [4.339, 10.824, 0.0], [4.352, 1.078, 0.0], [2.982, 4.062, 0.0], [5.709, 7.839, 0.0], [2.729, 9.947, 0.0], [5.962, 1.955, 0.0], [5.926, 9.839, 0.0], [2.766, 2.062, 0.0], [2.847, 5.996, 0.0], [5.844, 5.906, 0.0], [5.802, 4.873, 1.519], [2.89, 7.029, 1.519], [7.328, 10.013, 1.519], [1.364, 1.888, 1.519], [4.192, 3.996, 1.519], [4.5, 7.906, 1.519], [1.58, 3.888, 1.519], [7.111, 8.013, 1.519], [4.309, 0.045, 1.519], [4.382, 11.857, 1.519], [4.339, 10.824, 3.038], [4.352, 1.078, 3.038], [2.982, 4.062, 3.038], [5.709, 7.839, 3.038], [2.729, 9.947, 3.038], [5.962, 1.955, 3.038], [5.926, 9.839, 3.038], [2.766, 2.062, 3.038], [2.847, 5.996, 3.038], [5.844, 5.906, 3.038], [5.802, 4.873, 4.557], [2.89, 7.029, 4.557], [7.328, 10.013, 4.557], [1.364, 1.888, 4.557], [4.192, 3.996, 4.557], [4.5, 7.906, 4.557], [1.58, 3.888, 4.557], [7.111, 8.013, 4.557], [4.309, 0.045, 4.557], [4.382, 11.857, 4.557], [4.353, 10.887, 6.165], [4.383, 1.037, 6.11], [2.997, 4.113, 6.027], [5.668, 7.799, 6.066], [2.754, 9.991, 6.043], [5.992, 1.897, 6.105], [5.901, 9.855, 6.093], [2.807, 2.037, 6.039], [2.83, 6.019, 6.08], [5.835, 5.878, 6.09], [7.366, 10.022, 7.476], [1.542, 1.864, 7.498], [1.581, 3.804, 7.486], [4.418, 7.875, 7.584], [4.042, 0.016, 7.606], [7.042, 8.088, 7.573], [4.241, 3.95, 7.55], [4.179, 11.88, 7.739], [2.798, 6.869, 7.804], [5.854, 4.979, 7.794], [2.949, 4.38, 8.847], [5.669, 7.372, 8.908], [8.182, 10.127, 9.145], [4.198, 1.041, 9.243], [2.45, 1.893, 9.248], [3.57, 11.626, 9.543], [1.663, 6.029, 10.62], [2.705, 7.708, 11.127], [7.594, 9.66, 11.059], [6.666, 11.91, 11.122], [2.104, 2.812, 11.159], [5.894, 3.184, 11.54], [4.703, 7.706, 11.785], [5.27, 1.151, 12.073], [5.525, 9.46, 11.208], [2.821, 4.83, 12.219], [5.092, 11.169, 12.304], [6.051, 6.075, 12.315], [1.596, 1.326, 12.714], [4.857, 4.386, 12.91], [8.011, 10.819, 13.957], [3.336, 8.647, 14.159], [1.918, 5.942, 13.865], [6.261, 8.97, 14.314], [6.601, 4.149, 14.381], [2.014, 2.281, 14.551], [3.754, 5.15, 15.056], [4.726, 7.031, 15.85], [4.593, 10.654, 15.876], [2.49, 0.708, 15.895], [4.558, 0.593, 16.299], [5.347, 3.837, 16.108], [7.734, 8.876, 16.748], [5.219, 9.549, 18.863], [3.06, 7.079, 19.202], [5.876, 6.072, 18.725], [1.744, 1.602, 17.858], [8.115, 11.245, 19.427], [2.514, 4.76, 17.114], [4.636, 2.806, 19.416]]}}], "notes_on_the_results": {"notes": ["in cell 1 one or more of the contact's atoms have at least four O neighbours, as in their oxide, which the mixed layer's thickness can miss; the barrier is that of this reacted interface", "at electron barriers under 0.31 eV the Fermi level is inside r²SCAN's own conduction band, whose electrons may hold the barrier up", "in its cell the two crystals have mixed, so the interface isn't abrupt: the barrier there is that of the mixed layer found, and not of the contact's own crystal and face, and the interface energy includes the heat of that reaction, as far as this thin cell and short search let it go", "the search could add or remove atoms at the chemical potentials given, as if from a reservoir, and the interface energy includes what that gained; had the two crystals been their only source, with pure elements left over, the same cells would give −5.22 J/m², or less if those elements reacted in turn", "in cell 1 the thin contact has sheared, changed its structure or lost its order, as most atoms in its middle have left its crystal's sites, and the interface energy includes what that gained", "the valence edge is the highest level on the k-mesh, without spin–orbit coupling, so the gap and the hole barrier may be a little over this method's converged values", "the bulk lattices, and any relaxation that isn't's, with its printed forces, are from older builds, which hold a lanthanide's 4f shell in the core by other PAW files: pslibrary's, with an added f projector"]}, "run_times": ["structure search with the learned potential PET-MAD (185 atoms): 1,202 s on 16 vCPUs (AMD EPYC).", "r²SCAN relaxation (185 atoms): 2,269 s on 16 vCPUs (AMD EPYC).", "r²SCAN single point of a contact's cell (185 atoms): 105 s on 32 vCPUs (Intel Xeon).", "r²SCAN single point of the bulk semiconductor in the DFT code (10 atoms): 6 s on 16 vCPUs (AMD EPYC).", "r²SCAN single points of the bulk references in the DFT code, 4 runs (2 to 10 atoms): 6 to 8 s each on 8 vCPUs (AMD EPYC, Intel Xeon)."]}